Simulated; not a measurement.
{"formula": "LaCoRuB2", "space_group": "I-4m2", "property": "optical response and colour of a metal", "method": {"name": "r²SCAN", "program": "dft", "known_error": "In our tests on 21 metals, its reflectance near 633 nm missed the measured one by 4 percentage points in the median, but by 19 to 28 in copper, TiN and AuAl₂, and in an earlier test by 38 in VN."}, "notes": ["The spectrum is that of independent particles, without local fields or spin–orbit coupling. The free electrons' damping isn't calculated, but taken as 0.1 eV. The transitions between bands are smeared by 0.1 eV, and their lifetimes, which would smooth peaks and dips, are left out.", "A reflectance is a flat surface's at normal incidence, and the colour is that of its mirror reflection in daylight. They and ε are means over polarisations. The film is free-standing and has that mean ε, and the sunlight is AM1.5G. The sphere is far smaller than the wavelength, and a value for a range is a mean over photon energy. The dip is the lowest clear local minimum from 390 to 750 nm, and its place is only rough.", "r²SCAN misplaces the f levels of La, so the transitions from or to them are unreliable.", "The lowest plasmon is taken as the first energy at which ε₁ rises through zero with an ε₂ under 2, or under 5 if that zero is sharp. The strongest peak of energy loss can lie far higher. Over 8 eV ε₁ often grazes zero, so the plasmon can be many eV wide, and another zero could have counted. Its energy hasn't been tested against measurement.", "The remaining notes are on the crystal's structure and ground state.", "r²SCAN puts the magnetic metals Cr, Fe and Co too low in energy beside many of their compounds, so one that has been made can seem unstable, most of all where that element is among its competing phases."], "values": {"unscreened_plasma_energy_of_free_electrons_eV": 2.8, "least_unscreened_plasma_energy_over_polarisations_eV": 2.69, "polarisation_of_plasmon_and_onset": "none, as they are those of the mean ε", "lowest_plasmon_eV": 13.44, "interband_onset_eV": null, "reflectance_percent": {"450 nm": 37, "550 nm": 47, "633 nm": 48, "650 nm": 49}, "permittivity_at_633_nm": {"ε1": 5.2, "ε2": 18}, "dip_in_reflectance": {"wavelength_nm": 450, "reflectance_percent": 37}, "interband_ε2": {"0.5 eV": 52, "0.75 eV": 26, "1 eV": 19, "1.25 eV": 15, "1.5 eV": 15, "2 eV": 17, "3 eV": 12, "5 eV": 7.3}, "colour_CIELAB": {"L*": 73, "a*": -2, "b*": 8, "C*": 9}, "sunlight_absorbed_by_an_opaque_piece_percent": 53, "daylight_through_a_10_nm_film_percent": 28, "width_of_hyperbolic_range_eV": 0.0, "absorption_of_a_small_sphere_in_water_um2_per_um3": {"400 to 700 nm": 15, "700 to 1350 nm": 6.2}, "mean_interband_ε2_from_800_to_2500_nm": 22}, "structure": {"cell": {"a": 3.791, "c": 10.147}, "sites": [["La", "2a", 0, 0, 0], ["Co", "2c", 0, 0.5, 0.25], ["Ru", "2d", 0, 0.5, 0.75], ["B", "4e", 0, 0, 0.3268]], "relaxed_in": "r²SCAN", "starting_structure": "a calculated one from the Alexandria database"}, "ground_state": {"method": "r²SCAN", "program": "dft", "energy_above_hull_meV_per_atom": 34, "magnetic_order": "none"}, "notes_on_the_results": {"notes": ["The free electrons' plasma energy is 2.80 eV (2.8 across c and 2.7 along c). The mean ε₁ first rises through zero at 0.32 eV, but with an ε₂ of 86 that is too damped to count as a plasmon. The lowest zero that is sharp, or has little loss, is the plasmon at 13.44 eV.", "Up to 8 eV, the mean ε₂ of the transitions between bands has local peaks of 68 at 0.4 eV, 19 at 1.8 eV and 13 at 3.4 eV. It is already over 1 at 0.3 eV, the lowest energy that is looked at, so no onset is given. A clear window, in which it stays under 1 just above the plasmon, is looked for only where the plasmon lies under 5 eV.", "At 633 nm, depending on the polarisation, it reflects 49% across c and 47% along c, a contrast of 2 points.", "The absorption of a small sphere of it in water has no strong, clear peak between 0.5 and 5 eV, but rises to 61 μm² per μm³ by 5 eV. The sphere's plasmon needs ε₁ near −3.5 and a small ε₂.", "From 4.37 eV to 5.14 eV, ε₁ is negative for one polarisation and positive for another, and that is the widest of several such stretches. But to count as hyperbolic it has to be larger in size than ε₂ in both, and no such range is 0.05 eV wide. Within that stretch it comes nearest at 4.75 eV, where ε is −2.2 + 9.0i across c and 2.5 + 10i along c."]}, "run_times": {"this_property": ["r²SCAN single point with independent-particle optics (5 atoms, 864 k-points, 72 bands, k·p interpolation between the k-points): 1.7 min on 4 vCPUs (Intel Xeon)."]}}